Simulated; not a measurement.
{"formula": "Hf3Ru4P4", "space_group": "Immm", "property": "plasma frequency and Fermi velocity", "method": {"name": "r²SCAN", "program": "The DFT code and BoltzTraP2 26.3.1", "known_error": "In our tests on 28 metals, its plasma frequencies missed the measured ones by 13% in the median and were mostly too high, most of all in the magnets Fe and FeSn, at 1.7 and 2.6 times the measured."}, "notes": ["BoltzTraP2 interpolated the bands from 560 irreducible k-points. The sums over the Fermi surface are at 300 K, without spin–orbit coupling. The plasma frequency is Drude's, unscreened. All electrons are taken to have one mean free path λ, which isn't calculated. Correlations that make electrons heavier are left out."], "structure": {"cell": {"a": 3.785, "b": 6.847, "c": 12.557}, "sites": [["Hf", "2a", 0, 0, 0], ["Hf", "4j", 0.5, 0, 0.3814], ["Ru", "8l", 0, 0.2982, 0.3268], ["P", "4h", 0, 0.2042, 0.5], ["P", "4i", 0, 0, 0.2206]], "relaxed_in": "r²SCAN", "starting_structure": "a calculated one from the Alexandria database"}, "values": {"plasma_frequency_eV": 3.37, "rms_fermi_velocity_1e5_m_per_s": 4.0, "resistivity_times_mean_free_path_1e-16_ohm_m2": 18.7, "lowest_plasma_frequency_eV": 2.29, "highest_plasma_frequency_eV": 3.88, "resistivity_times_mean_free_path_along_best_axis_1e-16_ohm_m2": 14.6, "resistivity_times_mean_free_path_along_worst_axis_1e-16_ohm_m2": 37.3}, "ground_state": {"method": "r²SCAN", "program": "dft", "energy_above_hull_meV_per_atom": 66, "magnetic_order": "none"}, "notes_on_the_results": {"notes": ["The plasma frequency is 3.88 eV along a, 3.71 along c and 2.29 along b, with a root mean square of 3.37. On their own k-mesh, these sums have 0.40 states per eV and atom at the Fermi level.", "The resistivity times λ is 14.6 × 10⁻¹⁶ Ω m² along a, 15.4 along c and 37.3 along b, with a harmonic mean of 18.7."]}, "run_times": {"this_property": ["r²SCAN single point with band energies, 5 runs (11 atoms, 288 k-points): from 9 s (bands at 221 k-points) to 32 s (bands at 320 k-points) on 16 vCPUs, summing to 1.7 min.", "BoltzTraP2, band interpolation and Boltzmann transport, 3 runs (11 atoms, 5 bands): from 4 s (93 irreducible k-points) to 7 s (560 irreducible k-points) on 4 vCPUs (AMD EPYC), summing to 16 s.", "Together these used 28 vCPU-minutes."]}}